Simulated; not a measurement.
{"formula": "K2SnS6O21", "space_group": "P-3", "property": "phonon spectrum", "method": {"name": "harmonic phonons by finite displacements in r²SCAN", "program": "Our DFT code for the forces and phonopy 4.13 for the interpolation, with our own scripts for the force constants and sums", "known_error": "In our tests of r²SCAN, 11 of 136 crystals with a measured structure had an imaginary mode, and in 7 crystals whose lowest mode was at 20i to 73i cm⁻¹, VASP's lay within 9 cm⁻¹ of it."}, "notes": ["The LO–TO splitting is from Born charges and ε∞ found by perturbation theory in our DFT code with r²SCAN.", "The optical frequencies at Γ are without the shift of the longitudinal modes.", "The zone's boundary is listed only where a wave doubles the cell.", "A negative frequency is an imaginary one.", "The values leave out spin–orbit coupling.", "The remaining notes are on the crystal's structure and ground state.", "The gap in r²SCAN is typically 20 to 30% too narrow, by our tests."], "caution": "Some of these results are doubtful; see the notes after them.", "values": {"has_imaginary_modes": null, "highest_frequency_cm-1": 1437, "optical_frequencies_at_gamma_cm-1": [13, 29, 29, 30, 39, 39, 42, 46, 46, 46, 52, 52, 54, 54, 60, 60, 62, 63, 63, 63, 69, 83, 83, 89, 89, 93, 98, 105, 105, 107, 108, 109, 109, 113, 113, 118, 118, 120, 129, 132, 139, 140, 140, 144, 144, 153, 156, 156, 158, 159, 159, 162, 162, 184, 184, 185, 185, 225, 225, 229, 229, 260, 261, 273, 275, 281, 281, 282, 282, 317, 317, 317, 318, 318, 320, 341, 342, 342, 343, 343, 343, 357, 357, 357, 357, 359, 359, 456, 456, 458, 458, 458, 458, 482, 483, 489, 489, 490, 490, 525, 525, 526, 526, 526, 527, 543, 543, 545, 545, 553, 560, 584, 584, 587, 587, 588, 593, 599, 599, 600, 609, 609, 623, 643, 643, 645, 645, 645, 651, 711, 711, 716, 716, 720, 741, 745, 751, 751, 751, 751, 755, 947, 947, 948, 948, 977, 982, 1000, 1000, 1002, 1002, 1069, 1079, 1199, 1199, 1201, 1201, 1213, 1219, 1223, 1223, 1223, 1223, 1258, 1280, 1382, 1382, 1389, 1389, 1392, 1404, 1404, 1409, 1409, 1411, 1414, 1423], "highest_longitudinal_frequency_at_gamma_cm-1": 1437, "frequencies_at_zone_boundary_cm-1": {"A": [-7, 24, 24, 24, 24, 30, 41, 41, 42, 42, 42, 43, 48, 48, 50, 50, 53, 53, 61, 61, 61, 61, 64, 69, 84, 84, 89, 89, 93, 98, 107, 107, 108, 108, 111, 113, 115, 115, 116, 116, 121, 128, 133, 139, 140, 140, 144, 144, 151, 157, 157, 158, 158, 159, 161, 170, 183, 183, 186, 186, 226, 226, 228, 228, 260, 262, 272, 275, 281, 281, 282, 282, 317, 317, 317, 319, 319, 321, 342, 342, 342, 342, 343, 343, 357, 357, 357, 357, 359, 360, 455, 457, 458, 458, 459, 459, 483, 483, 489, 489, 490, 490, 526, 526, 526, 526, 526, 528, 543, 543, 544, 544, 560, 562, 583, 583, 587, 587, 588, 592, 601, 601, 607, 607, 622, 624, 643, 643, 645, 645, 650, 651, 713, 713, 714, 714, 741, 745, 750, 750, 753, 753, 756, 756, 947, 947, 948, 948, 979, 981, 1000, 1000, 1001, 1001, 1074, 1075, 1199, 1199, 1201, 1201, 1217, 1221, 1223, 1223, 1223, 1223, 1267, 1273, 1382, 1382, 1389, 1389, 1398, 1400, 1404, 1404, 1409, 1409, 1431, 1434], "L": [-5, 19, 19, 28, 29, 30, 34, 38, 39, 42, 42, 47, 48, 51, 51, 53, 54, 56, 57, 60, 62, 64, 67, 74, 84, 88, 88, 89, 94, 95, 98, 98, 105, 110, 110, 114, 117, 118, 118, 120, 127, 129, 132, 138, 141, 141, 143, 145, 148, 148, 157, 157, 160, 160, 161, 164, 185, 186, 190, 191, 227, 227, 228, 230, 260, 260, 272, 274, 280, 282, 282, 284, 316, 317, 317, 319, 320, 320, 341, 342, 343, 343, 344, 345, 356, 357, 357, 358, 358, 360, 455, 457, 458, 458, 458, 459, 482, 482, 490, 490, 490, 491, 524, 526, 526, 526, 527, 527, 544, 545, 548, 549, 553, 553, 584, 584, 587, 588, 589, 594, 601, 603, 606, 607, 616, 619, 644, 645, 646, 646, 647, 649, 715, 716, 717, 721, 728, 729, 744, 747, 749, 752, 755, 756, 945, 947, 955, 956, 975, 977, 1005, 1005, 1016, 1018, 1073, 1074, 1200, 1201, 1205, 1206, 1209, 1213, 1225, 1225, 1229, 1238, 1265, 1266, 1384, 1386, 1389, 1391, 1392, 1396, 1403, 1406, 1411, 1411, 1427, 1428], "M": [17, 20, 21, 22, 26, 34, 35, 37, 40, 41, 45, 46, 50, 51, 51, 52, 52, 56, 58, 61, 61, 63, 67, 68, 83, 86, 87, 90, 93, 95, 98, 101, 104, 110, 110, 114, 117, 118, 120, 122, 126, 131, 132, 138, 140, 141, 143, 144, 148, 151, 157, 158, 160, 160, 163, 163, 185, 187, 188, 193, 226, 228, 228, 230, 260, 261, 273, 273, 281, 281, 283, 284, 316, 317, 318, 319, 319, 320, 341, 342, 343, 343, 344, 346, 356, 357, 357, 358, 359, 359, 455, 456, 458, 458, 459, 459, 482, 482, 489, 490, 491, 493, 524, 525, 525, 526, 527, 527, 544, 546, 549, 549, 552, 552, 584, 584, 588, 588, 593, 595, 597, 599, 600, 610, 612, 622, 643, 644, 645, 646, 646, 650, 712, 713, 716, 721, 724, 737, 746, 747, 750, 750, 755, 756, 946, 947, 955, 956, 974, 978, 1004, 1005, 1008, 1033, 1068, 1080, 1200, 1202, 1204, 1207, 1210, 1211, 1225, 1225, 1227, 1244, 1255, 1279, 1382, 1387, 1389, 1392, 1392, 1398, 1402, 1402, 1415, 1416, 1420, 1422]}, "dispersion_cm-1": {"(ζ, 0, 0)": {"ζ = 0": [0, 0, 0, 13, 29, 29, 30, 39, 40, 42, 46, 46, 47, 52, 52, 54, 55, 60, 60, 62, 63, 63, "…", 1409, 1409, 1411, 1414, 1415, 1423], "ζ = 1/4*": [13, 14, 18, 25, 28, 29, 33, 36, 39, 41, 46, 48, 49, 50, 51, "…", 1405, 1415, 1415, 1417, 1423], "ζ = 1/2": [17, 20, 21, 22, 26, 34, 35, 37, 40, 41, 45, 46, 50, 51, 51, "…", 1402, 1415, 1416, 1420, 1422]}, "(ζ, ζ, 0)": {"ζ = 0": [0, 0, 0, 13, 29, 29, 30, 39, 40, 42, 46, 46, 47, 52, 52, 54, 55, 60, 60, 62, 63, 63, "…", 1409, 1409, 1411, 1414, 1415, 1423], "ζ = 1/3*": [11, 17, 17, 27, 32, 34, 34, 39, 39, 41, 43, 43, 46, 51, 51, 53, 53, 53, 59, 60, 60, 62, "…", 1398, 1399, 1405, 1416, 1416, 1421, 1421], "ζ = 1/2": [17, 20, 21, 22, 26, 34, 35, 37, 40, 41, 45, 46, 50, 51, 51, "…", 1402, 1415, 1416, 1420, 1422]}, "(0, 0, ζ)": {"ζ = 0": [0, 0, 0, 13, 29, 29, 30, 39, 39, 42, 46, 46, 47, 52, 52, 54, 54, 60, 60, 62, 63, 63, 65, 69, "…", 1404, 1404, 1409, 1409, 1412, 1423, 1437], "ζ = 1/4*": [8, 14, 14, 23, 29, 29, 32, 39, 39, 42, 45, 45, 47, 50, 50, 56, 56, 58, 58, 58, 63, 63, 65, "…", 1404, 1404, 1407, 1409, 1409, 1427, 1436], "ζ = 1/2": [-7, 24, 24, 24, 24, 30, 41, 41, 41, 42, 42, 43, 48, 48, 50, 50, 53, 53, 61, 61, 61, 61, 64, 69, "…", 1400, 1404, 1404, 1409, 1409, 1431, 1434]}}, "density_of_states": {"bin_width_cm-1": 100, "percent_of_modes": [17, 16, 7, 10, 7, 11, 6, 7, 0, 3, 3, 0, 6, 3, 3], "percent_imaginary": "<0.1"}, "mean_frequency_cm-1": null, "zero_point_energy_meV_per_atom": null, "vibrational_entropy_J_per_K_mol_atoms": null, "isochoric_heat_capacity_J_per_K_mol_atoms": null}, "structure": {"cell": {"a": 9.907, "c": 10.766}, "sites": [["K", "2d", "1/3", "2/3", 0.0591], ["K", "2d", "1/3", "2/3", 0.636], ["Sn", "2c", 0, 0, 0.2595], ["S", "6g", 0.0574, 0.3372, 0.8437], ["S", "6g", 0.1669, 0.8096, 0.3528], ["O", "6g", 0.0024, 0.6658, 0.2995], ["O", "6g", 0.0495, 0.6553, 0.0724], ["O", "6g", 0.053, 0.1836, 0.8557], ["O", "6g", 0.063, 0.1894, 0.3712], ["O", "6g", 0.1505, 0.4342, 0.2602], ["O", "6g", 0.1818, 0.7529, 0.4704], ["O", "6g", 0.2133, 0.4648, 0.8381]], "relaxed_in": "r²SCAN", "starting_structure": "a calculated one from the Materials Project"}, "ground_state": {"method": "r²SCAN", "program": "our DFT code", "energy_above_hull_meV_per_atom": 0, "magnetic_order": "none"}, "notes_on_the_results": {"notes": ["The force constants are from frozen waves at 4 distinct wavevectors, on a superlattice that is at least 19 Å across. One more wave was calculated, where the interpolation was imaginary. One further wave was calculated apart, and the interpolation doesn't use it.", "It isn't settled whether any mode is imaginary. The lowest calculated mode is 7i cm⁻¹ at A. That mode's stiffness is within the calculation's noise of zero. It has 80% of its kinetic energy on O. O moves furthest.", "The sums over the modes don't count as values, since they need every mode to be real, which is in doubt. With every imaginary mode taken as a real one of the same size, the sums over the zone give a mean frequency of 503 cm⁻¹, a zero-point energy of 93.5 meV per atom, and at 298 K an entropy of 21.2 and a heat capacity of 16.1 J/(K·mol of atoms). The lowest gap in the spectrum runs from 74 to 83 cm⁻¹.", "The dispersion's lines are in the reciprocal axes of the conventional cell, and run from Γ up to the wave that doubles the primitive cell. A point with * is interpolated, which is least sure for the lowest branches, and can make a real mode imaginary. At ζ = 0 the longitudinal modes have their shift for that direction. Here the interpolation may well make the lowest modes too soft. Only the lowest and the highest modes are listed, and … stands for the rest."]}, "run_times": {"this_property": ["Our DFT code, r²SCAN single point, 363 runs: from 19 s (60 atoms, 24 k-points) to 13 min (300 atoms, 9 k-points) on 16 vCPUs, summing to 13 h.", "Our DFT code, r²SCAN DFPT permittivity and Born charges with their ground state (60 atoms, 12 k-points, further k-points of its own for the field's response): 35 s on 16 vCPUs (AMD EPYC).", "phonopy, phonon spectrum and thermal properties from given force constants (60 atoms): 38 s on 4 vCPUs (AMD EPYC).", "phonopy, phonon density of states from given force constants (60 atoms): 14 s on 4 vCPUs (AMD EPYC).", "phonopy, phonon dispersion from given force constants (60 atoms): 3 s on 4 vCPUs (AMD EPYC).", "Together these used 208 vCPU-hours."]}}